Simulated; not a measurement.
{"formula": "GeSe", "space_group": "Cmcm", "property": "orbital make-up of the electronic states", "method": {"name": "r²SCAN+rVV10, with Löwdin's projections of the states", "program": "our DFT code", "known_error": "In our tests on 61 crystals, our DFT code and VASP agreed within 0.05 eV on a centre and 1 point on a share nine times in ten, but another choice of orbitals often changes a share by 10 to 60% of itself, and typically moves a centre by 0.1 eV, or by 0.3 for an early metal's d and 0.7 for a metal's p."}, "notes": ["Our DFT code projects the states on free atoms' orbitals, made orthogonal by Löwdin's method, and our own script averages over energy, so counts and shares are approximate.", "A shell's centre is the mean energy of the middle 80% of its filled states, over all its element's atoms, and its marks are the means around their 10% and 90% points. Its count includes its share of the bonds, so a formally empty shell has one too.", "Energies are from the valence-band top, and states are counted down to −17 eV. A shell may have gaps between its marks, so its centre is a mean and needn't be a level. Weight in a distant band can pull a mark far out, and the centre too.", "The shares of the highest filled and the lowest empty state are means over any states that are degenerate with them. Those within 0.3 eV can differ, since a flatter band nearby can outweigh that state.", "The rest of the states lies in shells that aren't named, such as most elements' outer s, or in no orbital, as between the atoms.", "These states are calculated without spin–orbit coupling, which would split Se 4p."], "caution": "The crystal's structure or ground state is in some doubt; see the notes after the results.", "values": {"filled_shells": {"Ge 4s": {"electrons_per_atom": 1.9, "centre_eV": -7.18, "lower_mark_eV": -11.0, "upper_mark_eV": -1.4}, "Ge 4p": {"electrons_per_atom": 1.9, "centre_eV": null, "lower_mark_eV": null, "upper_mark_eV": -1.4}, "Se 4p": {"electrons_per_atom": 4.3, "centre_eV": -3.33, "lower_mark_eV": -7.5, "upper_mark_eV": -1.1}}, "shares_within_0.3_eV_of_the_valence_band_top_percent": {"Se 4p": 59, "Ge 4s": 26, "Ge 4p": 12, "the rest": 3}, "shares_within_0.3_eV_of_the_conduction_band_bottom_percent": {"Ge 4p": 79, "Ge 4s": 6, "Se 4p": 4, "the rest": 11}, "shares_of_the_highest_filled_state_percent": {"Se 4p": 66, "Ge 4s": 26, "Ge 4p": 5, "the rest": 2}, "shares_of_the_lowest_empty_state_percent": {"Ge 4p": 82, "Ge 4s": 5, "Se 4p": 1, "the rest": 12}}, "structure": {"cell": {"a": 4.004, "b": 11.298, "c": 4.017}, "sites": [["Ge", "4c", 0, 0.1398, 0.25], ["Se", "4c", 0, 0.3602, 0.25]], "relaxed_in": "r²SCAN+rVV10", "starting_structure": "a calculated one from the Open Quantum Materials Database"}, "ground_state": {"method": "r²SCAN+rVV10", "program": "our DFT code", "energy_above_hull_meV_per_atom": 79, "magnetic_order": "none"}, "notes_on_the_results": {"notes": ["Part of Ge 4p lies far down, among the s bands, which pull its lower mark down to −12.8 eV, and can pull its centre too, which comes out at −4.37 eV, so neither is given as a value.", "The remaining notes are on the crystal's structure and ground state.", "The crystal lies 79 meV per atom above another structure of this formula, one from Alexandria in space group R-3m.", "Another structure of this formula, a measured one (COD 1528768) in space group Pnma, lies 50 meV per atom below the crystal.", "At its size, the gap in r²SCAN+rVV10 is typically 20 to 40% too narrow, by our tests, and can be under half the real one."]}, "run_times": {"this_property": ["Our DFT code, r²SCAN+rVV10 single point with density of states (4 atoms, 448 k-points, 3,150-point k-mesh for the density of states): 7 s on 16 vCPUs (AMD EPYC)."]}}